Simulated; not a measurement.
{"formula": "CeOs4P12", "space_group": "Im-3", "property": "the elastic constants, and the bulk, shear and Young's moduli", "method": {"name": "small strains, starting from the crystal as relaxed in r²SCAN+D4", "program": "our DFT code", "run_in": "r²SCAN+D4", "as_run": ["Our DFT code strained the relaxed crystal, in r²SCAN+D4."], "in_general": "The cell is strained slightly along each independent direction, its atoms are relaxed, and the elastic constants are read from the stresses, in the ground state's own method and magnetic order. The moduli are Hill's means for a dense polycrystal at 0 K. They say how a perfect crystal gives at first, and nothing of when it yields or breaks. Our DFT code, VASP or ABINIT gives the forces and stresses, and our own scripts fit the constants to them. Outside our DFT code they also relax the atoms, and they correct VASP's stress for its cutoff.", "caveats": ["A shear can turn the partly filled f orbitals, and so soften the crystal far more here than it really does, or even make it seem unstable."]}, "notes": ["Our DFT code strained the relaxed crystal, in r²SCAN+D4.", "A shear can turn the partly filled f orbitals, and so soften the crystal far more here than it really does, or even make it seem unstable."], "values": {"bulk_modulus_in_GPa": 193, "shear_modulus_in_GPa": 133, "Young's_modulus_in_GPa": 325}, "structure": {"cell": {"a": 8.067}, "sites": [["Ce", "2a", 0, 0, 0], ["Os", "8c", 0.25, 0.25, 0.25], ["P", "24g", 0, 0.1431, 0.3559]], "relaxed_in": "r²SCAN+D4", "starting_structure": "a calculated one from the Materials Project"}, "notes_on_the_results": {"notes": ["Elastic constants in GPa (atoms relaxed under strains of about 1%): C₁₁ = 375, C₁₂ = 102, C₄₄ = 131.", "A polycrystal, by Hill's mean: bulk modulus 193 GPa, shear modulus 133 GPa, Young's modulus 325 GPa, Poisson's ratio 0.22.", "A scan of these strained cells with the program dftd4 found no sharp step in D4."]}, "run_times": {"this_calculation": ["Our DFT code, r²SCAN+D4 relaxation in a fixed cell for the elastic constants, 3 runs (34 atoms, 9×9×9 k-mesh, spin-polarised): from 4.6 min (2 steps) to 42 min (4 steps) on 16 vCPUs, summing to 68 min.", "dftd4, D4 dispersion coefficients under strain (34 atoms): 1 s on 4 vCPUs (AMD EPYC).", "Together these used 18 vCPU-hours."]}}